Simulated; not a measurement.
{"formula": "MoSBr", "space_group": "F-43m", "property": "Seebeck coefficient against doping and temperature", "of": {"carriers": "holes"}, "method": {"name": "Boltzmann equation at a constant relaxation time, on r²SCAN's bands with spin–orbit coupling", "program": "The DFT code and BoltzTraP2 26.3.1", "known_error": "In our only tests with gaps over 1 eV in r²SCAN, on three oxides and TiCoSb, whose gaps reach 2.2 eV, it fell short of all 14 measured coefficients, typically by a third."}, "notes": ["BoltzTraP2 interpolated the bands from 35 k-points that symmetry leaves distinct, and misses further points near the edges by about 1 meV.", "Each mass is that of one parabolic band with as many holes and the same conductivity or Seebeck coefficient. Those are of the holes alone, and count the undoped crystal's own among them.", "While one sign of carrier conducts, the coefficient depends on how the relaxation time changes with energy, and not on its length. The second set of values has scattering in proportion to the density of states, which in doped crystals missed measurements by more, nearly always falling short, and sometimes had the wrong sign.", "Doping only moves the Fermi level in the static crystal's bands, which is crude at 10²¹ per cm³. Phonon drag and polarons are left out, and whether the crystal can be so doped or so heated isn't calculated."], "caution": "Some of these results are doubtful; see the notes after them.", "structure": {"cell": {"a": 10.027}, "sites": [["Mo", "16e", 0.0976, 0.0976, 0.0976], ["S", "16e", 0.8689, 0.8689, 0.8689], ["Br", "16e", 0.3718, 0.3718, 0.3718]], "relaxed_in": "r²SCAN", "starting_structure": "a calculated one from the Materials Project"}, "values": {"net_doping_per_cm3": [1e+18, 1e+19, 1e+20, 1e+21], "seebeck_coefficient_microvolt_per_K": {"300 K": [764, 565, 366, 163], "600 K": [752, 609, 411, 212], "900 K": [-584, 42, 437, 250]}, "seebeck_coefficient_with_scattering_by_density_of_states_microvolt_per_K": {"300 K": [766, 568, 369, 164], "600 K": [307, 602, 410, 210], "900 K": [-609, -562, 369, 262]}, "conductivity_over_relaxation_time_1e18_per_ohm_m_s": {"300 K": [0.0021, 0.021, 0.21, 1.9], "600 K": [0.0014, 0.014, 0.14, 1.3], "900 K": [0.037, 0.018, 0.1, 0.96]}, "undoped_seebeck_coefficient_microvolt_per_K": {"600 K": -849, "900 K": -597}, "undoped_seebeck_coefficient_with_scattering_by_density_of_states_microvolt_per_K": {"600 K": -869, "900 K": -587}, "undoped_conductivity_over_relaxation_time_1e18_per_ohm_m_s": {"600 K": 0.0012, "900 K": 0.049}, "undoped_carriers_of_each_sign_per_cm3": {"600 K": 3.4e+16, "900 K": 1.6e+18}, "fermi_level_below_the_valence_band_top_eV": {"300 K": [-0.19, -0.13, -0.07, 0.0], "600 K": [-0.42, -0.3, -0.18, -0.05], "900 K": [-0.6, -0.48, -0.3, -0.11]}, "conductivity_mass_in_electron_masses": {"300 K": [13, 13, 13, 15], "600 K": [21, 21, 21, 22], "900 K": [28, 28, 28, 29]}, "seebeck_mass_in_electron_masses": {"300 K": [8.1, 8.1, 8.0, 6.9], "600 K": [5.7, 5.7, 5.7, 5.3], "900 K": [5.1, 5.1, 5.0, 4.9]}, "highest_power_factor_over_relaxation_time_1e10_W_per_m_K2_s": {"300 K": 5.4, "600 K": 5.6, "900 K": 6.0}, "doping_at_that_power_factor_per_cm3": {"300 K": 7e+20, "600 K": 1e+21, "900 K": 1e+21}, "seebeck_coefficient_at_that_power_factor_microvolt_per_K": {"300 K": 195, "600 K": 212, "900 K": 250}, "gap_of_these_bands_eV": 1.02}, "ground_state": {"method": "r²SCAN", "program": "dft", "energy_above_hull_meV_per_atom": 0, "magnetic_order": "none"}, "notes_on_the_results": {"notes": ["The undoped crystal's own electrons and holes change the coefficient by 10 μV/K or more up to 10¹⁸ per cm³ at 600 K and up to 10²⁰ at 900 K, and the second set's often at heavier doping and lower temperature too. Those values, of which some even have their sign reversed, hang on the gap, and on giving electrons and holes the same relaxation time. r²SCAN usually makes a gap too narrow. HSE06 gives these bands a gap of 1.72 eV.", "The holes are so heavy that they may hop rather than move in bands, which the calculation assumes.", "The bands have a gap of 1.02 eV, against a gap of 1.08 eV without spin–orbit coupling.", "Within 0.3 eV of their top, the valence bands have maxima at a point near k = (0.58, 0.58, 0) (one valley, in one spin–orbit branch), at X (3 valleys, in one spin–orbit branch, 0.03 eV lower), at X (one valley, in one spin–orbit branch, 0.13 eV lower), at X (3 valleys, in one spin–orbit branch, 0.13 eV lower) and further off at other points. Here k is in the reciprocal axes of the conventional cell. Valleys with a barrier of under 15 meV between them count as one. Where the coupling parts the spins, a valley that is named for a point may lie beside it.", "The undoped values hang on the gap, and the coefficient above all on the assumption that electrons and holes have the same relaxation time. At 600 K they hold only for a perfect crystal, since a real one's defects can outnumber so few carriers. At 600 K the coefficient can be tens of μV/K off, since the sums count no state over 18 kT from the Fermi level. At 300 K the gap is too wide for the sums to give them.", "The highest power factor is sought among the dopings of 10¹⁷ to 10²¹ per cm³ that give the coefficient the carriers' own sign, and leave the Fermi level within 0.5 eV of the gap. At 600 and 900 K it is still rising at one of those limits.", "The remaining notes are on the crystal's structure and ground state.", "At its size, the gap in r²SCAN is typically 20 to 40% too narrow, by our tests, and can be under half the real one."]}, "run_times": {"this_property": ["r²SCAN+SOC single point with band energies, 2 runs (12 atoms, 4×4×4 k-mesh): 9 s (bands at 16 k-points) and 19 s (bands at 47 k-points) on 16 vCPUs (AMD EPYC).", "BoltzTraP2, band interpolation and Boltzmann transport (12 atoms, 14 bands, 35 irreducible k-points): 7 s on 4 vCPUs (AMD EPYC).", "BoltzTraP2, band interpolation and search for valleys (12 atoms, 14 bands, 35 irreducible k-points): 4 s on 4 vCPUs (AMD EPYC).", "Together these used 8.2 vCPU-minutes."]}}